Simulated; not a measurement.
{"formula": "Li3PaS4", "space_group": "P2/c", "property": "spin–orbit splittings at the band edges", "method": {"name": "r²SCAN with spin–orbit coupling", "program": "dft", "known_error": "In our tests on 11 semiconductors with no atom heavier than tellurium, r²SCAN's split-off energies were typically 5% under the measured ones (in Carrier and Wei, arXiv:cond-mat/0403409), while its gaps are usually too narrow, and its spin splittings have had only one test against measurement (Sakano et al., arXiv:1205.3005)."}, "notes": ["The bands, and so the gap, were made self-consistent with spin–orbit coupling, with no atom moved.", "The crystal has an inversion, which with time reversal keeps every level twofold, so no band's spins are split.", "Coordinates of k are in the reciprocal axes of the conventional cell.", "The remaining notes are on the crystal's structure and ground state.", "Few compounds of Pa have been made, so a missing competing phase is likelier than usual.", "The gap in r²SCAN is typically 20 to 30% too narrow, by our tests.", "With spin–orbit coupling a gap in r²SCAN is usually too narrow, so it needn't be nearer the real one than the gap without."], "values": {"r²SCAN_gap_without_the_coupling_eV": 2.0, "r²SCAN_gap_with_the_coupling_eV": 1.84, "valence_top_at": "near k = (0.4, 0, −0.5)", "conduction_bottom_at": "near k = (0.25, 0, −0.25)", "valence_spin_splitting_meV": 0, "valence_spin_splitting_coefficient_α_eV_Å": 0, "conduction_spin_splitting_meV": 0, "conduction_spin_splitting_coefficient_α_eV_Å": 0}, "structure": {"cell": {"a": 6.499, "b": 7.621, "c": 6.678, "beta": 110.1}, "sites": [["Li", "2e", 0, 0.0993, 0.25], ["Li", "2e", 0, 0.645, 0.25], ["Li", "2f", 0.5, 0.8833, 0.25], ["Pa", "2f", 0.5, 0.3531, 0.25], ["S", "4g", 0.2465, 0.1246, 0.0083], ["S", "4g", 0.2599, 0.387, 0.5002]], "relaxed_in": "r²SCAN", "starting_structure": "a calculated one from the Alexandria database"}, "ground_state": {"method": "r²SCAN", "program": "dft", "energy_above_hull_meV_per_atom": 0, "magnetic_order": "none"}, "notes_on_the_results": {"notes": ["Without the coupling, neither edge is a threefold level that lies clear of the other bands, so no split-off energy is given."]}, "run_times": {"this_property": ["r²SCAN+SOC single point with band energies (16 atoms, 36 k-points, with a search for the band edges over many further k-points): 14 s on 16 vCPUs (AMD EPYC)."]}}